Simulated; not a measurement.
{"formula": "SrAgAlF6", "space_group": "P-31c", "property": "orbital make-up of the electronic states", "method": {"name": "r²SCAN, with Löwdin's projections of the states", "program": "our DFT code", "known_error": "In our tests on 61 crystals, our DFT code and VASP agreed within 0.05 eV on a centre and 1 point on a share nine times in ten, but another choice of orbitals often changes a share by 10 to 60% of itself, and typically moves a centre by 0.1 eV, or by 0.3 for an early metal's d and 0.7 for a metal's p."}, "notes": ["Our DFT code projects the states on free atoms' orbitals, made orthogonal by Löwdin's method, and our own script averages over energy, so counts and shares are approximate.", "A shell's centre is the mean energy of the middle 80% of its filled states, over all its element's atoms, and its marks are the means around their 10% and 90% points. Its count includes its share of the bonds, so a formally empty shell has one too.", "What a shell has below the lowest energy that is counted, as in the 2s bands of N, O and F, is left out, so its count can be short.", "Energies are from the valence-band top, and states are counted down to −12 eV. A shell may have gaps between its marks, so its centre is a mean and needn't be a level. Weight in a distant band can pull a mark far out, and the centre too.", "The shares of the highest filled and the lowest empty state are means over any states that are degenerate with them. Those within 0.3 eV can differ, since a flatter band nearby can outweigh that state.", "The empty d shell of Sr is projected on for the shares, and not for the counts.", "The d shell of Sr is wide enough to take in part of the neighbours' states, so its weight in the filled states can be too high.", "The remaining notes are on the crystal's structure and ground state.", "r²SCAN puts Cu's and Ag's filled d levels too high, so such a compound's gap is typically 1 to 2 eV too narrow, and can close."], "caution": "Some of these results are doubtful; see the notes after them.", "structure": {"cell": {"a": 5.911, "c": 8.218}, "sites": [["Ag", "2b", 0, 0, 0], ["Sr", "2c", "1/3", "2/3", 0.25], ["Al", "2d", "2/3", "1/3", 0.25], ["F", "12i", 0.0797, 0.4113, 0.6274]], "relaxed_in": "r²SCAN", "starting_structure": "a calculated one from the Alexandria database"}, "values": {"filled_shells": {"Ag 4d": {"electrons_per_atom": 10.0, "centre_eV": -0.59, "lower_mark_eV": -2.0, "upper_mark_eV": -0.1}, "Al 3p": {"electrons_per_atom": 0.5, "centre_eV": -4.98, "lower_mark_eV": -5.3, "upper_mark_eV": -3.6}, "F 2p": {"electrons_per_atom": 5.7, "centre_eV": -3.72, "lower_mark_eV": -5.4, "upper_mark_eV": -2.4}}, "shares_within_0.3_eV_of_the_valence_band_top_percent": {"Ag 4d": 84, "F 2p": 15, "the rest": 1}, "shares_within_0.3_eV_of_the_conduction_band_bottom_percent": {"F 2p": 5, "Ag 4d": 1, "Al 3p": 1, "the rest": 93}, "shares_of_the_highest_filled_state_percent": {"Ag 4d": 81, "F 2p": 18, "the rest": 1}, "shares_of_the_lowest_empty_state_percent": {"F 2p": 3, "Ag 4d": 1, "the rest": 96}}, "ground_state": {"method": "r²SCAN", "program": "our DFT code", "energy_above_hull_meV_per_atom": 71, "magnetic_order": "none"}, "notes_on_the_results": {"notes": ["The rest of the states lies in shells that aren't named, such as most elements' outer s, or in no orbital, as between the atoms. At the conduction-band bottom it is so large that the named shells are a poor description. Most metals' empty p shells aren't projected on, so their neighbours' counts and shares take in part of that weight."]}, "run_times": {"this_property": ["Our DFT code, r²SCAN single point with density of states, 2 runs (18 atoms, 75 k-points, 847-point k-mesh for the density of states): 9 to 15 s each on 16 vCPUs (AMD EPYC).", "Of these, the runs added for the analysis of the shells (methods run: r²SCAN) used 2.4 vCPU-minutes.", "Of these, the runs added for the analysis of the band edges (methods run: r²SCAN) used 4.0 vCPU-minutes.", "A calculation may also rest on runs that weren't added for it."]}}